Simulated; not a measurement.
{"step": "acac* + CH3CH2OH* → Hacac* + CH3CH2O*", "abbreviations": {"Hacac": "acetylacetone (enol), C5H8O2", "acac": "acetylacetonate, C5H7O2"}, "face": "Mo(110)", "about": "Part of a network of reactions for the thermal atomic layer deposition of Mo on itself. The slab was cut from the crystal at rev-vdW-DF2's lattice (a = 3.149 Å), and is 6.7 Å thick, with its lowest 50% of atoms held. In rev-vdW-DF2's tests of this slab with Cl, CO and an adatom, a finer k-mesh than the energies' moved an energy of adsorption by up to 0.03 eV (1.5%), a wider cell (where the site was the same) by 0.02 eV (0.8%), and more held layers by 0.02 eV (0.9%), where the percentages are of those energies' mean size. ", "method": "Plane-wave PAW DFT in our DFT code. rev-vdW-DF2 made the structures and vibrations, from starts that learned potentials proposed, and r²SCAN+rVV10, optB88-vdW and RPBE are single points on those structures. optB88-vdW is close kin to rev-vdW-DF2, so their agreement shows little, and RPBE has no dispersion, so it binds large fragments too weakly. A star marks what is adsorbed. Each fragment is alone in its cell on a clean face, where a film that grows is crowded and rough. Energies are electronic, with no zero-point energy unless they say so. The slab is Mo100, with its lowest 50 atoms held, in a cell of 1.75 nm² by 25 Å, with a dipole correction. Its k-mesh is 2×2 shifted for structures and 3×3 for energies, which are extrapolated from a Gaussian smearing of 0.2 eV. Each energy had a search for lower electronic states. rev-vdW-DF2's also tested for a magnet, and the other methods have spin only where it found one. Wavenumbers are with the slab held still, so by the reduced mass the stretch of a bond to one of its atoms is too low, by up to about half where that atom is much the lighter. Reactants and products are each at their lowest found, and apart, from runs that aren't among those timed here. Atoms count as bonded within 1.22 times the sum of their covalent radii plus 0.1 Å, and hollows of different stacking aren't told apart.", "search": "The learned potential PET-MAD began 18 scans and 40 guesses with the bonds half made, and refined the lowest, which it also tried at 24 other places. Another learned potential climbed from 32 copies of the lowest tops. DFT tried 3 of the lowest paths, and a lower one may exist. Moves between sites and conformers are taken to be faster than the step. One calculator jumped between all these structures, which is the likely cause of any warning on its trajectory's energy.", "known_errors": ["Against 15 barriers of small molecules on Ru, Rh, Ir and NiAl, derived from measurements (three are those of functionals that match molecular beams, one of them RPBE), the mean absolute error was 0.41 eV (46% of the mean size) in rev-vdW-DF2, 0.50 (55%) in r²SCAN+rVV10, 0.35 (39%) in optB88-vdW and 0.16 (18%) in RPBE. On average rev-vdW-DF2 put the 7 from the gas 0.56 eV (77%) too low, the 5 splittings on the surface 0.29 eV (31%) too low and the 3 recombinations 0.28 eV (22%) too high. In rev-vdW-DF2, 29 differences between them of over 0.2 eV (0.87 on average) were 58% off, and 86% had the right sign. So rev-vdW-DF2 missed our pass mark (0.2 eV and 25%, with differences under 50% off and 85% right in sign). RPBE met it. Trends between faces are barely tested. No measured case had a halogen, a precursor or a large ligand, or was on Mo or a silicide.", "A random 162 steps were searched again on PET-MAD alone, about three times as hard and from another seed. In rev-vdW-DF2 its top was over 0.1 eV lower (about 14% of a typical barrier) in 24, and that much higher in 11. Only 10 of the lower ones were converged saddles that lead to the products, and those were at most 0.5 eV lower.", "As a test of the program alone, VASP made r²SCAN+rVV10 single points on the same structures for 1099 steps of smaller fragments without spin. Its barriers differed from our DFT code's by a mean 0.004 eV (0.6% of their mean size), and by at most 0.03."], "outcome": "The top is a saddle that was converged on DFT's forces, with a negative curvature along its mode. DFT relaxations from its two sides gave the structures before and after it. Those could stop at 0.05 eV/Å, so either may be a shelf and no true minimum.", "top_above_the_reactants_eV": {"rev-vdW-DF2": 0.16, "r²SCAN+rVV10": 0.22, "optB88-vdW": 0.16, "RPBE": 0.39, "range": "0.23 eV, 99% of their mean size (0.06 eV without RPBE)"}, "reaction_energy_eV": {"rev-vdW-DF2": -0.37, "r²SCAN+rVV10": -0.43, "optB88-vdW": -0.27, "RPBE": -0.14, "range": "0.29 eV, 96% of their mean size (0.16 eV without RPBE)", "signs": "agree"}, "rates": {"about": "By transition-state theory, at kT/h over the highest in free energy of the top and the two sides, with no tunnelling, diffusion or count of equivalent paths. Where two fragments meet, a constant is per site, and is to be multiplied by both coverages. The adsorbate's atoms vibrate harmonically on a rigid slab, with imaginary modes and those under 50 cm⁻¹ raised to that, which understates the entropy of what is loosely bound.", "°C": [200, 300, 400], "forward": {"rev-vdW-DF2_zero_point_change_to_the_top_eV": -0.1, "rev-vdW-DF2_prefactor_over_the_top_at_300_°C_per_s": "1.3e+12", "log10_rate_constant_per_s": {"rev-vdW-DF2": [11.6, 11.7, 11.7], "r²SCAN+rVV10": [10.9, 11.1, 11.2], "optB88-vdW": [11.5, 11.6, 11.7], "RPBE": [9.1, 9.6, 10.0], "range": [2.5, 2.1, 1.7], "range_without_RPBE": [0.7, 0.6, 0.5]}}, "backward": {"rev-vdW-DF2_zero_point_change_to_the_top_eV": -0.07, "rev-vdW-DF2_prefactor_over_the_top_at_300_°C_per_s": "1.5e+13", "log10_rate_constant_per_s": {"rev-vdW-DF2": [8.3, 9.2, 9.8], "r²SCAN+rVV10": [6.9, 8.0, 8.9], "optB88-vdW": [9.3, 10.0, 10.5], "RPBE": [8.2, 9.1, 9.7], "range": [2.4, 2.0, 1.6], "range_without_RPBE": [2.4, 2.0, 1.6]}}}, "in_rev-vdW-DF2": {"apart": {"acac*": "C to 1 Mo (×2); O to 2 Mo (×2); C to 2 Mo", "CH3CH2OH*": "O to 2 Mo", "CH3CH2O*": "O to 3 Mo", "Hacac*": "H to 1 Mo (×2); C to 2 Mo (×2); O to 1 Mo (×2); C to 1 Mo (×2)"}, "along_the_path": {"before": {"eV_against_the_top_on_the_structures_mesh": -0.34, "parting_O22–H23_Å": 1.0, "forming_O14–H23_Å": 1.82, "bonded": "C to 1 Mo (×2); O to 2 Mo (×3); C to 2 Mo"}, "top": {"eV_against_the_top_on_the_structures_mesh": 0.0, "parting_O22–H23_Å": 1.4, "forming_O14–H23_Å": 1.13, "bonded": "C to 1 Mo (×2); O to 2 Mo (×3); C to 2 Mo"}, "after": {"eV_against_the_top_on_the_structures_mesh": -0.19, "parting_O22–H23_Å": 2.42, "forming_O14–H23_Å": 0.99, "bonded": "C to 1 Mo (×2); O to 2 Mo (×3); C to 2 Mo"}}, "at_the_top": {"bonds_to_the_slab_Å": {"C5–Mo(s)": [2.26], "O6–Mo(s)": [2.08, 2.23], "C7–Mo(s)": [2.47, 2.63], "C9–Mo(s)": [2.25], "O14–Mo(s)": [2.22, 2.26], "O22–Mo(s)": [2.22, 2.34]}, "own_bonds_Å": {"C1–C5": 1.51, "C5–O6": 1.42, "C5–C7": 1.46, "C7–C9": 1.45, "C9–C10": 1.51, "C9–O14": 1.47, "C15–C19": 1.51, "C19–O22": 1.46}, "bader_charge_e": -1.82, "bader_charges_e": {"C1": 0.03, "C5": 0.27, "O6": -1.07, "C7": -0.2, "C9": 0.18, "C10": 0.04, "O14": -1.13, "C15": 0.03, "C19": 0.44, "O22": -1.12}, "work_function_eV": {"clean": 4.84, "with_it": 4.11}, "d_band_centre_of_the_bonded_atoms_when_clean_eV": -0.2, "largest_move_of_a_slab_atom_Å": 0.16, "wavenumbers_cm-1": "686i 39 65 100 115 131 148 164 178 201 213 229 239 240 254 259 306 354 376 412 444 482 503 520 547 654 749 783 785 832 859 907 980 992 1000 1014 1024 1075 1096 1116 1148 1185 1209 1251 1330 1344 1350 1361 1375 1411 1413 1424 1426 1427 1427 1443 1766 2887 2893 2897 2934 2949 2949 2967 3001 3012 3013 3017 3049", "structure_Å": "C1 0.00 0.00 3.17; H2 -0.38 -0.48 4.09; H3 0.97 0.47 3.39; H4 -0.71 0.79 2.88; C5 0.14 -1.02 2.06; O6 -1.10 -1.56 1.65; C7 1.19 -2.02 2.21; H8 2.04 -1.69 2.82; C9 1.12 -3.47 2.11; C10 1.83 -4.29 3.17; H11 1.28 -4.25 4.13; H12 1.91 -5.34 2.85; H13 2.84 -3.90 3.34; O14 -0.15 -4.11 1.73; C15 -3.34 -3.19 3.88; H16 -3.81 -2.37 3.32; H17 -3.92 -3.36 4.80; H18 -2.32 -2.89 4.15; C19 -3.33 -4.46 3.05; H20 -2.86 -5.30 3.58; H21 -4.35 -4.76 2.76; O22 -2.57 -4.24 1.82; H23 -1.21 -4.07 2.10; Mo(s) 1.11 -0.45 0.10; Mo(s) -0.77 -2.95 -0.06; Mo(s) -1.74 -0.42 0.04; Mo(s) 2.08 -3.00 0.13; Mo(s) 0.24 -5.54 0.03; Mo(s) -2.57 -5.57 0.04; Mo(s) -3.54 -3.04 0.07"}}, "notes": ["Whatever has over nine atoms other than H is in a wider cell than the rest. Each energy is taken against its own cell's clean slab."], "notes_on_the_results": {"doubts": ["The minimum just before the top, with the reactants side by side, lies 0.19 eV below them apart, so the barrier from there is that much higher."]}, "run_times": ["a search for a fragment's poses with the learned potential PET-MAD (114 atoms): 614 s on 16 vCPUs (AMD EPYC).", "a search for a step's saddles with the learned potential PET-MAD (123 atoms): 2,063 s on 16 vCPUs (Intel Xeon).", "rev-vdW-DF2 search for a saddle and its ends in our DFT code, with the learned potential PET-MAD choosing the steps, 2 runs (123 atoms): 1,495 to 1,667 s each on 16 vCPUs (AMD EPYC, Intel Xeon).", "rev-vdW-DF2 relaxation of a slab in our DFT code (100 atoms): 112 s on 16 vCPUs (AMD EPYC).", "rev-vdW-DF2 single point on a slab in our DFT code, with a search for lower electronic states, 3 runs (100 to 123 atoms): 64 to 621 s each on 16 vCPUs (AMD EPYC).", "r²SCAN+rVV10 single point on a slab in our DFT code, with a search for lower electronic states, 2 runs (100 to 123 atoms): 253 to 1,033 s each on 16 vCPUs (AMD EPYC, Intel Xeon).", "optB88-vdW single point on a slab in our DFT code, with a search for lower electronic states, 2 runs (100 to 123 atoms): 78 to 132 s each on 16 vCPUs (AMD EPYC).", "RPBE single point on a slab in our DFT code, with a search for lower electronic states, 2 runs (100 to 123 atoms): 63 to 80 s each on 16 vCPUs (AMD EPYC).", "searches for saddles and their ends with a learned potential, and not DFT (123 atoms): 16 s on one shared H100.", "rev-vdW-DF2 force constants of an adsorbate by finite differences in our DFT code, 4 runs (123 atoms): 1,429 to 2,038 s each on 16 vCPUs (AMD EPYC, Intel Xeon)."]}